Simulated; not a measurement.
{"formula": "InTiSe2", "space_group": "P-6m2", "property": "Bader charges", "method": {"name": "r²SCAN, with Bader's analysis of the density", "program": "our DFT code", "known_error": "In our tests on over 100 crystals, our DFT code's and VASP's mean charges of an element differed by 0.01 e in the median, and by about 0.3 e at most, in perchlorates, where our DFT code's match a calculation with all the electrons."}, "notes": ["A Bader charge is not an oxidation state: in a salt it's usually smaller, and in an alloy it also counts how the atoms share the space.", "Our own script averages the atoms' charges, and gives any maximum of the density on a bond between two like atoms of a non-metal or metalloid to those atoms.", "Electrons between the atoms, as in an electride, count as an atom's unless the density has a maximum there.", "The remaining notes are on the crystal's structure and ground state.", "Without a U, r²SCAN can turn an insulating sulfide or selenide with moments into a metal, as r²SCAN did GaV₄S₈ in our tests, though most such metals had no gap in HSE06 either.", "r²SCAN can give a metal moments that are too large, or that the real one lacks, and can choose the wrong order."], "caution": "The crystal's structure or ground state is in some doubt; see the notes after the results.", "values": {"mean_charges_e": {"In": 0.33, "Ti": 1.59, "Se": -0.96}, "mean_basin_volumes_Å3": {"In": 30.5, "Ti": 10.1, "Se": 27.6}}, "structure": {"cell": {"a": 3.487, "c": 9.106}, "sites": [["In", "1a", 0, 0, 0], ["Ti", "1d", "1/3", "2/3", 0.5], ["Se", "2g", 0, 0, 0.3262]], "relaxed_in": "r²SCAN", "starting_structure": "a calculated one from the Open Quantum Materials Database"}, "ground_state": {"method": "r²SCAN", "program": "our DFT code", "energy_above_hull_meV_per_atom": 88, "magnetic_order": "ferromagnetic", "kind_of_order_is_decided_in_this_method": false}, "notes_on_the_results": {"notes": ["The remaining notes are on the crystal's structure and ground state.", "The magnetic order is undecided, since the lowest states are too close to rank with confidence."]}, "run_times": {"this_property": ["Our DFT code, r²SCAN single point with Bader charges (4 atoms, 3,200 k-points, spin-polarised): 69 s on 4 vCPUs (AMD EPYC)."]}}